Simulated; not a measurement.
{"formula": "Rb2Al2Si3O10", "space_group": "Fdd2", "property": "effective masses", "method": {"name": "r²SCAN without spin–orbit coupling or phonons, as the bare bands' conductivity masses, averaged over each edge's carriers at 300 K", "program": "The DFT code and BoltzTraP2 26.3.1", "known_error": "We have no test on bands as narrow as its holes', whose masses depend strongly on the functional, and whose real carriers often hop as small polarons, while in our tests the electrons' masses of 12 semiconductors were 8% off HSE06's."}, "notes": ["A carrier's mass is the harmonic mean over directions.", "The distance to the next band is the least at one k-point, among the states within 0.1 eV of the edge.", "The remaining notes are on the crystal's structure and ground state.", "The gap in r²SCAN is typically 20 to 30% too narrow, by our tests."], "values": {"electron_mass_mₑ": 0.48, "electron_masses_by_direction_mₑ": {"along c": 0.47, "along a": 0.48, "along b": 0.49}, "electron_density_of_states_mass_mₑ": 0.48, "effective_density_of_conduction_states_at_300_K_per_cm3": 8.3e+18, "conduction_bottom_at": "Γ", "distance_to_the_next_conduction_band_eV": 1.69, "hole_mass_mₑ": 4.3, "hole_masses_by_direction_mₑ": {"along c": 2.1, "along b": 8.3, "along a": 9.2}, "hole_density_of_states_mass_mₑ": 4.2, "effective_density_of_valence_states_at_300_K_per_cm3": 2.1e+20, "valence_top_at": "Γ", "distance_to_the_next_valence_band_eV": 0.0}, "structure": {"cell": {"a": 17.266, "b": 18.605, "c": 6.522}, "sites": [["Rb", "16b", 0.0464, 0.187, 0], ["Al", "16b", 0.04, 0.0933, 0.4887], ["Si", "8a", 0, 0, 0.8714], ["Si", "16b", 0.1022, 0.4668, 0.7471], ["O", "16b", 0.0452, 0.0595, 0.7384], ["O", "16b", 0.0548, 0.4175, 0.9058], ["O", "16b", 0.0599, 0.1861, 0.4813], ["O", "16b", 0.0633, 0.459, 0.5171], ["O", "16b", 0.1033, 0.0501, 0.317]], "relaxed_in": "r²SCAN", "starting_structure": "a calculated one from the Materials Project"}, "ground_state": {"method": "r²SCAN", "program": "dft", "energy_above_hull_meV_per_atom": 14, "magnetic_order": "none"}, "run_times": {"this_property": ["r²SCAN single point with band energies, 5 runs (34 atoms, 24 k-points): from 17 s (bands at 37 k-points) to 92 s (bands at 320 k-points) on 16 vCPUs, summing to 5.3 min.", "BoltzTraP2, band interpolation and Boltzmann transport (34 atoms, 9 bands, 279 irreducible k-points): 3 s on 4 vCPUs (AMD EPYC).", "Together these used 85 vCPU-minutes."]}}